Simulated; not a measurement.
{"formula": "GaSeI", "space_group": "Pca2_1", "property": "relaxed structure and formation energy", "method": {"name": "r²SCAN+rVV10", "program": "dft", "known_error": "On layered crystals in our tests, it missed measured formation enthalpies by 0.08 eV per atom and volumes by 1.9% on average. Its competing phases and elements may have used any of our builds. Put on one zero, their energies agreed within 0.13 meV per atom in nine of ten, but about one magnetic run in fifty ended in another state."}, "notes": ["The values with spin–orbit coupling rest on a further run, with no atom moved. All the others leave it out.", "The hull is built from a list of measured and predicted phases of these elements, in the same method. Most of those were relaxed by a learned potential and then loosely by DFT, which in a few left the potential's cell as it was.", "The formation energy is relative to α-Ga, trigonal Se and solid I₂.", "The gap in r²SCAN+rVV10 is typically 20 to 30% too narrow, by our tests.", "With spin–orbit coupling a gap in r²SCAN+rVV10 is usually too narrow, so it needn't be nearer the real one than the gap without."], "values": {"formation_energy_eV_per_atom": -0.644, "energy_above_hull_meV_per_atom": 0, "cohesive_energy_eV_per_atom": 3.04, "band_gap_eV": 2.39, "gap_is_direct": true, "least_direct_gap_eV": 2.39, "density_g_per_cm3": 4.78, "volume_Å3_per_atom": 31.94, "magnetic_order": "none", "formation_energy_with_spin_orbit_eV_per_atom": -0.638, "band_gap_with_spin_orbit_eV": 2.12, "least_direct_gap_with_spin_orbit_eV": 2.12, "dimensions_of_bonding": 2, "is_polar": true, "nearest_neighbours_Å": {"Ga–Se": 2.43, "Ga–I": 2.5}, "neighbours": {"Ga": "3 Se (1 at 2.43, 1 at 2.45 and 1 at 2.46 Å) and 1 I at 2.50 Å [GaSe₃I tetrahedron, angles 103 to 120°]", "Se": "3 Ga (1 at 2.43, 1 at 2.45 and 1 at 2.46 Å)", "I": "1 Ga at 2.50 Å"}, "shortest_distances_of_other_pairs_Å": {"Ga–Ga": 3.85}, "lowest_mixture_of_other_formulas": [{"formula": "Ga2Se3", "space_group": "Cc", "share_of_atoms": 0.556, "formation_energy_eV_per_atom": -0.694, "structure_is_from": "the Materials Project"}, {"formula": "GaI3", "space_group": "P2_1/c", "share_of_atoms": 0.444, "formation_energy_eV_per_atom": -0.543, "structure_is_from": "the Materials Project"}], "energy_above_that_mixture_meV_per_atom": -17}, "measured": ["Measured on GaSeI (phase not stated): density 4.23 g/cm³."], "structure": {"cell": {"a": 6.697, "b": 8.971, "c": 6.379}, "sites": [["Ga", "4a", 0.0895, 0.1119, 0], ["Se", "4a", 0.0621, 0.1196, 0.3848], ["I", "4a", 0.0455, 0.644, 0.375]], "relaxed_in": "r²SCAN+rVV10", "before_relaxation": {"source": "a calculated one, made by putting other elements into a structure from the Materials Project or the Crystallography Open Database and relaxing it with the learned potential PET-OMat", "space_group": "Pca2_1", "cell": {"a": 6.889, "b": 10.29, "c": 6.511}, "sites": [["Ga", "4a", 0.0896, 0.0999, 0], ["Se", "4a", 0.0657, 0.103, 0.3846], ["I", "4a", 0.0337, 0.6797, 0.3891]]}}, "notes_on_the_results": {"notes": ["DFT reaches this structure both by itself and after a learned potential has taken the relaxation's first steps. No distortion of lower symmetry was looked for, except any that an order of spins or orbitals brings, so the crystal may be unstable against one.", "Through its 3 Se and 1 I, Ga shares corners with 6 Ga (Ga–Se–Ga 103 to 108°).", "The strongest bonds, judged by their lengths, form layers, and the shortest contact between those is I–I at 4.15 Å.", "Another structure of this formula, one from OQMD in space group P2_1/c, lies 3 meV per atom above the crystal, which counts as a tie, and its volume is about 3% smaller.", "The relaxed crystal is itself among the listed phases, one from our own calculations.", "No moments survive from a start with parallel spins.", "The band gap is direct, at Γ."]}, "run_times": {"relaxation_and_ground_state": ["r²SCAN+rVV10 single point, 3 runs (12 atoms): from 8 s (3×3×3 k-mesh) to 16 s (24 k-points, spin-polarised) on 4 vCPUs (AMD EPYC), summing to 38 s.", "r²SCAN+rVV10 relaxation, 4 runs (12 atoms): from 13 s (3×3×3 k-mesh, 4 steps) to 68 s (24 k-points, 8 steps) on 4 vCPUs, summing to 1.9 min.", "r²SCAN+rVV10 relaxation (12 atoms, 96 k-points, 2 steps): 10 s on 16 vCPUs (Intel Xeon).", "r²SCAN+rVV10 single point with band energies (12 atoms, 24 k-points, bands at 52 k-points): 12 s on 16 vCPUs (Intel Xeon).", "r²SCAN+rVV10 single point with band energies (12 atoms, 24 k-points, bands at 14 k-points): 11 s on 4 vCPUs (AMD EPYC).", "r²SCAN+rVV10+SOC single point with band energies, 2 runs (12 atoms, 3×3×3 k-mesh): 14 s (with a search for the band edges over many further k-points) and 21 s (bands at 14 k-points) on 16 vCPUs (AMD EPYC).", "Together these used 26 vCPU-minutes."]}}